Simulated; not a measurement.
{"formula": "Sc2SiSe", "space_group": "Cmcm", "property": "band gap", "method": {"name": "HSE06, without phonons or spin–orbit coupling", "program": "dft", "known_error": "In our tests HSE06 closed several narrow gaps, of up to 0.3 eV, and an optical one of 0.75 eV. A zero can also be false where the real crystal has a lower symmetry."}, "notes": ["The calculation keeps the crystal's symmetry, so it could miss a gap that needs orbitals or charges to order, or atoms to pair."], "values": {"band_gap_eV": 0.0}, "structure": {"cell": {"a": 3.881, "b": 21.043, "c": 3.757}, "sites": [["Sc", "4c", 0, 0.0634, 0.25], ["Sc", "4c", 0, 0.3306, 0.25], ["Si", "4c", 0, 0.46, 0.25], ["Se", "4c", 0, 0.1918, 0.25]], "relaxed_in": "r²SCAN", "starting_structure": "a calculated one from the Alexandria database"}, "ground_state": {"method": "r²SCAN", "program": "dft", "energy_above_hull_meV_per_atom": 4, "band_gap_eV": 0.0, "magnetic_order": "none"}, "run_times": {"this_property": ["HSE06 single point with band energies (8 atoms, 100 k-points, bands at 9 k-points): 2.3 min on 16 vCPUs (AMD EPYC)."]}}